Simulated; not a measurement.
{"title": "Diffusion of Zn through IrO₂, by Ir vacancies", "series": ["Guests in IrO₂, on the Ir site", "Zn in conducting borides, oxides and phosphides, on a metal's site"], "method": "Plane-wave PAW DFT in our DFT code, in a neutral periodic cell of the ideal crystal, of fixed size, at 0 K, with no zero-point energy or spin–orbit coupling. The learned potential PET-MAD-S 1.6 proposed starting structures, and gives none of the values. r²SCAN relaxed them with quicker settings: a 2×2×2 k-mesh, a smearing of 0.2 eV, coarser grids, larger cores for a host's late metals, and plane waves that fade out around 390 eV. r²SCAN's energies are single points at those structures, on a 5×5×5 mesh (interpolated from a coarser one) with that cutoff at 570 eV and a search for lower electronic and magnetic states, and are extrapolated from a smearing of 0.1 eV to none. PBEsol, RPBE and optB86b-vdW gave single points on the coarse mesh, with spin only where r²SCAN has moments and with those structures stretched to each one's own lattice, and take r²SCAN's correction for the mesh.", "search": "The potential found 21 forms and tried 97 paths between them. r²SCAN then made 19 relaxations, screened the saddles that could matter by single points, and made 13 climbing-image elastic bands, from bent starts. No saddle's vibrations were calculated. The search allows one vacancy, within 5.7 Å of the guest, and at most one host atom on a wrong site, so it leaves out clusters of vacancies. This is diffusion through the perfect lattice, while in a real film grain boundaries are often much faster.", "definitions": "The migration barrier is the highest saddle of the lowest path found on which the guest can travel without end, over the defect's lowest form. The pair has to travel as a whole, so the vacancy must also get round the guest, or leave it and come back. A binding energy is positive where the two attract. The activation energies are the highest saddle over the lone guest on its site, with and without the cost of making the vacancy, and hold at low temperature while few guests are paired. But where a vacancy costs less than the binding energy, most guests on these sites are paired in equilibrium, so the one with equilibrium vacancies counts from the pair, and equals the migration barrier. Clusters aren't allowed for. A guest that prefers another sort of site has to pay that difference too. A removed host atom goes to a reservoir at either of two limits. Each is where the host meets that pure element (face-centred cubic Ir; O₂ gas) or, if that comes first, where the other element's vacancies cost nothing. Each method has its own limits, which are named as in r²SCAN. These are outer bounds, which ignore antisites, the host's other compounds and any that the guest would form. A relaxation volume is by how much the defect would swell the crystal at a fixed shape (which the bulk modulus also assumes), and directions are on the conventional cell's three axes.", "known_errors": "Against measurements, the main method's activation energies with equilibrium vacancies, taken at a pure element's chemical potential or midway between the two and not at these records' narrower limits, were 51% off on average (2.25 eV, and at worst 101% too high, for Mo in MoSi₂) for 10 cases in TiC, ZrC, NbC, NiAl, MoSi₂, TiSi₂, CoSi₂ and TiN, and 9 were too high. That misses our mark for the values. The other functionals erred alike. The cell's size and the search's limits explain a part. The rest, which wasn't tested, is probably that real samples are off stoichiometry, and diffuse by clusters of defects or along boundaries. So diffusion in a real film may be many decades faster. The barrier wasn't checked apart from the other terms. In tests, a final mesh 1.6 times as dense moved 9 barriers by 0.01 eV on average (0.4% of their size, and 0.03 eV at most), and 21 vacancies' formation energies by 0.03 eV on average (1.4% of their size, and 0.13 eV at most). Cells of twice the size moved 14 barriers by 0.09 eV on average (3.0% of their size, and 0.39 eV at most), and 12 vacancies' formation energies by 0.07 eV on average (2.3% of their size, and 0.29 eV at most). VASP in our DFT code's place moved 7 barriers by 0.01 eV on average (0.3% of their size, and 0.02 eV at most), and 4 vacancies' formation energies by 0.01 eV on average (0.3% of their size, and 0.02 eV at most). The search can miss a lower path or form. Of 53 routes that a test searched again, twice as hard and with other potentials, 4 ended with a saddle or a resting form over 0.1 eV lower, and 2 with one that much higher, by up to 23% of the barrier. Binding energies are less sure in proportion. The denser mesh moved 7 of them by 0.03 eV on average (9% of their size, and 0.06 eV at most), and the larger cells moved 10 by 0.04 eV (10%, and 0.14 eV at most).", "doubts": ["Some of these results are doubtful; see the notes after them."], "host": {"name": "IrO₂", "structure": "rutile", "space_group": "P4_2/mnm (136)", "r²SCAN lattice constants, Å": [4.488, 4.488, 3.161], "r²SCAN bulk modulus, GPa": 305, "supercell": "144 sites, at least 12.69 Å from their images", "formation energy, eV per atom": {"r²SCAN": -0.95, "PBEsol": -0.88, "RPBE": -0.61, "optB86b-vdW": -0.95}, "r²SCAN mean Bader charges, e": {"Ir": 1.86, "O": -0.93}, "r²SCAN chemical potentials, in eV from the pure elements'": {"Ir-rich": {"Ir": 0.0, "O": -1.43}, "O-rich": {"Ir": -2.86, "O": 0.0}}}, "values": {"migration barrier, eV": {"r²SCAN": 4.24, "PBEsol": 4.13, "RPBE": 3.69, "optB86b-vdW": 4.03}, "vacancy's formation energy, eV": {"against pure Ir": {"r²SCAN": 3.88, "PBEsol": 2.99, "RPBE": 2.2, "optB86b-vdW": 3.08}, "Ir-rich": {"r²SCAN": 3.88, "PBEsol": 2.99, "RPBE": 2.2, "optB86b-vdW": 3.08}, "O-rich": {"r²SCAN": 1.02, "PBEsol": 0.34, "RPBE": 0.38, "optB86b-vdW": 0.24}}, "activation energy with equilibrium vacancies, eV": {"Ir-rich": {"r²SCAN": 8.09, "PBEsol": 7.11, "RPBE": 5.88, "optB86b-vdW": 7.1}, "O-rich": {"r²SCAN": 5.23, "PBEsol": 4.46, "RPBE": 4.05, "optB86b-vdW": 4.26}}, "binding energy of the lowest pair, eV": {"r²SCAN": 0.02, "PBEsol": 0.01, "RPBE": 0.02, "optB86b-vdW": 0.01}, "activation energy at a fixed concentration of vacancies, eV": {"r²SCAN": 4.21, "PBEsol": 4.12, "RPBE": 3.68, "optB86b-vdW": 4.02}, "r²SCAN binding energy of a pair 5.71 Å apart, eV": -0.02, "the path's highest hop that moves the guest": {"in which": "the guest moves 4.48 Å", "its top over the lowest pair, eV": {"r²SCAN": 2.2, "PBEsol": 2.08, "RPBE": 1.89, "optB86b-vdW": 2.07}}, "directions": "That barrier is for travel along [1 -1 0] or any equivalent. A vacancy that goes further than 5.7 Å from the guest wasn't tried, and might open more directions at that barrier.", "migration barrier within the (1 1 0) plane or any equivalent (an upper bound), eV": {"r²SCAN": 4.83, "PBEsol": 4.83, "RPBE": 4.26, "optB86b-vdW": 4.64}, "migration barrier in all three dimensions (an upper bound), eV": {"r²SCAN": 5.09, "PBEsol": 5.01, "RPBE": 4.43, "optB86b-vdW": 4.86}, "agreement": "r²SCAN, PBEsol, RPBE and optB86b-vdW put the migration barrier from 3.69 to 4.24 eV, a spread of 13% of r²SCAN's value."}, "rates": {"about": "Each is log₁₀ of a rate in s⁻¹, as ν exp(−E/kT) with that functional's energy. ν is 5.5 THz, the frequency in a sine-shaped well of the limiting hop's r²SCAN height, length and mass. That leaves out the entropy and the number of equivalent hops, which can add two or more decades, and an error of 0.1 eV is 0.75 decades at 400 °C.", "one pair's passages over the highest saddle": {"100 °C": {"r²SCAN": -44.5, "PBEsol": -43.1, "RPBE": -37.2, "optB86b-vdW": -41.8}, "400 °C": {"r²SCAN": -19.0, "PBEsol": -18.2, "RPBE": -14.9, "optB86b-vdW": -17.5}, "800 °C": {"r²SCAN": -7.2, "PBEsol": -6.7, "RPBE": -4.6, "optB86b-vdW": -6.2}}}, "the lowest form, in r²SCAN": {"form": "The guest is on a site of Ir, 0.01 Å from its centre. Empty site: Ir (5.5 Å from the guest).", "guest's nearest atoms' distances, Å": {"O": [2.01, 2.01, 2.04, 2.04, 2.05, 2.05]}, "guest's Bader charge, e": 1.45, "guest's Bader volume, Å³": 8.2, "guest's moment, μB": 0.0, "relaxation volume, Å³": -3.7, "atoms around the guest (x y z from it, Å)": "O 1.44 1.40 0.00; O -1.41 -1.43 0.00; O -0.87 0.87 -1.62; O 0.88 -0.88 1.62; O -0.89 0.87 1.63; O 0.88 -0.88 -1.63; Ir 0.00 0.00 3.14; Ir 0.01 0.00 -3.14; O -1.37 3.08 0.03; O -3.09 1.37 -0.01; O 3.09 -1.38 0.00; O 1.38 -3.09 -0.01"}, "the highest saddle, in r²SCAN": {"on a hop in which": "an atom of Ir moves 1.89 Å", "that atom's nearest atoms' distances, Å": {"O": [1.78, 1.9, 1.98, 2.12]}, "guest's nearest atoms' distances, Å": {"O": [1.92, 1.96, 2.03, 2.04, 2.08, 2.11]}, "guest's Bader charge, e": 1.44, "guest's Bader volume, Å³": 8.1, "guest's moment, μB": 0.01, "relaxation volume, Å³": -0.2, "atoms around the guest (x y z from it, Å)": "O -1.46 -1.25 -0.05; O 0.89 -0.70 1.60; O 0.88 -0.68 -1.69; O 1.25 1.61 0.06; O -0.91 1.02 1.57; O -0.80 1.11 -1.60; Ir 0.70 2.60 -1.47; Ir -0.01 0.20 3.10; O 1.37 -2.89 -0.05; Ir -0.01 0.17 -3.20; O 3.11 -1.19 -0.06; Ir 2.25 -2.05 1.55; Ir -2.28 -2.06 1.52; Ir 2.24 -2.05 -1.65; O -1.32 3.21 -0.10; Ir -2.28 -2.06 -1.63; O -3.10 1.58 -0.05"}, "path": {"about": "Energies here are r²SCAN's with the quicker settings, over form A, which is the lowest with the final ones. These hops can be repeated without end, and each round advances the guest by 3.17 Å along [1 -1 0] on average.", "forms": {"A": {"energy, eV": 0.0, "form": "The guest is on a site of Ir, 0.01 Å from its centre. Empty site: Ir (5.5 Å from the guest)."}, "B": {"energy, eV": 0.06, "form": "The guest is on a site of Ir, 0.01 Å from its centre. Empty site: Ir (4.5 Å from the guest)."}, "C": {"energy, eV": 4.06, "form": "The guest is on a site of Ir, 0.22 Å from its centre. Empty or shared sites: Ir (3.7 Å from the guest), Ir (4.7 Å from the guest). An atom of Ir (3.0 Å from the guest) lies off the sites, 1.82 Å from an atom of O."}, "D": {"energy, eV": 2.31, "form": "The guest is on a site of Ir, 0.03 Å from its centre. Empty or shared sites: Ir (3.5 Å from the guest), Ir (4.5 Å from the guest). An atom of Ir (3.7 Å from the guest) lies off the sites, 1.84 Å from an atom of O."}, "E": {"energy, eV": 0.61, "form": "The guest is on a site of Ir, 0.01 Å from its centre. Empty site: Ir (3.5 Å from the guest)."}}, "hops": [{"from": "B", "to": "C", "in which": "an atom of Ir moves 1.89 Å", "top, eV": 4.34}, {"from": "C", "to": "D", "in which": "an atom of Ir moves 1.74 Å", "top, eV": 4.12}, {"from": "D", "to": "E", "in which": "an atom of Ir moves 1.23 Å", "top, eV": 3.07}, {"from": "E", "to": "D", "in which": "an atom of Ir moves 1.23 Å", "top, eV": 3.07}, {"from": "D", "to": "C", "in which": "an atom of Ir moves 1.74 Å", "top, eV": 4.12}, {"from": "C", "to": "B", "in which": "an atom of Ir moves 1.89 Å", "top, eV": 4.34}, {"from": "B", "to": "B", "in which": "the guest moves 4.48 Å", "top, eV": 2.21}]}, "notes_on_the_results": {"doubts": ["The final run for the highest saddle fell 0.11 eV into another electronic or magnetic state, and the atoms weren't relaxed again.", "The final run for another saddle fell 0.14 eV into another electronic or magnetic state, and the atoms weren't relaxed again."]}, "run_times": ["r²SCAN relaxation of the perfect supercell, in our DFT code (144 atoms): 59 s on 16 vCPUs (AMD EPYC).", "r²SCAN single points at the full cutoff, on the fine mesh with a search for lower electronic states, and on the coarse mesh, in our DFT code, 2 runs (143 to 144 atoms): 539 to 2,387 s each on 32 vCPUs (AMD EPYC).", "single points in PBEsol, RPBE, optB86b-vdW, in our DFT code, 2 runs (143 to 144 atoms): 159 to 240 s each on 8 vCPUs (AMD EPYC).", "relaxations of a reference crystal or molecule in each functional, in our DFT code, 8 runs (1 to 6 atoms): 8 to 46 s each on 8 vCPUs (AMD EPYC, Intel Xeon).", "a search for forms and paths with the learned potential PET-MAD-S 1.6, which only proposes structures (143 atoms): 3,554 s on 8 vCPUs (AMD EPYC).", "a stretch of the search for the lowest path, which is many r²SCAN relaxations and elastic bands, in our DFT code (143 atoms): 441 s on one H100.", "r²SCAN single points at the full cutoff, on the fine mesh with a search for lower electronic states, and on the coarse mesh, in our DFT code, 8 runs (143 to 144 atoms): 58 to 201 s each on one H100.", "single points in PBEsol, RPBE, optB86b-vdW, in our DFT code, 2 runs (143 to 144 atoms): 13 to 209 s each on one H100.", "a search for single sites' forms with the learned potential PET-MAD-S 1.6, which only proposes structures, 2 runs (143 to 144 atoms): 165 to 1,328 s each on 4 vCPUs (AMD EPYC).", "r²SCAN relaxations of one site, in our DFT code, 2 runs (143 to 144 atoms): 71 to 136 s each on 8 vCPUs (AMD EPYC, Intel Xeon 6975P-C)."]}